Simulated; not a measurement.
{"formula": "K2YbMgBi2", "space_group": "P-4m2", "property": "lattice thermal conductivity", "of": {"temperature_K": 600}, "method": {"name": "the phonons' Boltzmann equation with three-phonon, four-phonon and isotope scattering, and wave-like tunnelling between branches, on forces from r²SCAN+rVV10", "program": "The DFT code, phono3py 4.13 and FourPhonon 1.3, with our own scripts for the force constants", "known_error": "In our test of r²SCAN near 300 K on 7 crystals with such strongly damped phonons, it was typically a factor of 1.4 from the measured value, and mostly too low."}, "notes": ["The crystal is taken as perfectly ordered, and any mixing of its elements on one kind of site, as in a solid solution, would usually lower the conductivity, and greatly if their masses differ widely.", "The conductivity is a mean over directions, for the perfect lattice as it is at 0 K, whether or not that survives to this temperature.", "The force constants were fitted to the forces in 156 randomly displaced supercells, without the long-range forces of Born charges, for which the crystal's gap in r²SCAN+rVV10 is too narrow.", "The strongest bonds set the cubic forces' share, which says little of a loosely held atom.", "The carriers' medians are weighted by the heat that each mode carries, and that of the free path needn't be the product of the other two. These medians follow whichever modes still carry the heat, so more scattering can raise them.", "Branches are counted from the lowest at each wavevector.", "The phonons' mesh has 2,025 wavevectors, and a listed mode's share of the heat is that of all its equivalent wavevectors together. The modes nearest Γ also stand for the longer waves that the mesh misses, so their shares, and those of the lowest frequencies, depend on the mesh.", "Tunnelling between branches is in the conductivity, and is left out of the shares of the heat and of the medians.", "Wavevectors q are in the reciprocal axes of the conventional cell.", "The vibrations are calculated without spin–orbit coupling, which can shift them with such heavy atoms.", "The remaining notes are on the crystal's structure and ground state.", "r²SCAN binds trivalent Yb too weakly, by about 0.6 eV for each Yb atom beyond its usual error, and divalent YbCl₂ by 0.4, in our tests against measurement.", "r²SCAN puts ytterbium's filled 4f states too high, so the real gap may be much wider than r²SCAN's.", "The ground state's two gaps alone don't show whether spin–orbit coupling has inverted the bands.", "With spin–orbit coupling a gap in r²SCAN+rVV10 is usually too narrow, unless the bands are inverted, so it needn't be nearer the real one than the gap without."], "caution": "Some of these results are doubtful; see the notes after them.", "structure": {"cell": {"a": 5.054, "c": 8.433}, "sites": [["K", "2g", 0, 0.5, 0.3568], ["Yb", "1a", 0, 0, 0], ["Mg", "1b", 0.5, 0.5, 0], ["Bi", "2g", 0, 0.5, 0.789]], "relaxed_in": "r²SCAN+rVV10", "starting_structure": "a calculated one from the Open Quantum Materials Database"}, "values": {"conductivity_W_per_m_K": 0.76, "conductivity_by_axis_W_per_m_K": {"a": 0.91, "b": 0.91, "c": 0.47}, "isotopically_pure_conductivity_W_per_m_K": 0.77, "conductivity_in_100_nm_grains_W_per_m_K": 0.58, "conductivity_by_axis_within_one_100_nm_grain_W_per_m_K": {"a": 0.71, "b": 0.71, "c": 0.33}, "frequency_below_which_heat_is_carried_in_100_nm_grains_cm-1": {"50%": 27, "90%": 63}, "percent_of_heat_by_the_lowest_three_branches_in_100_nm_grains": 86, "lattice_thermal_diffusivity_mm2_per_s": 0.66, "isochoric_heat_capacity_MJ_per_m3_K": 1.15, "heat_carriers": {"median_free_path_nm": 19, "median_speed_km_per_s": 1.4, "median_lifetime_ps": 12, "percent_of_heat_capacity_that_carries_half_the_heat": 1.0}, "frequency_below_which_heat_is_carried_cm-1": {"50%": 24, "90%": 54}, "percent_of_heat_by_frequency_cm-1": {"0 to 10": 11, "10 to 20": 33, "20 to 30": 21, "30 to 40": 16, "40 to 50": 9, "50 to 60": 3, "60 to 70": 1, "70 to 80": 1, "80 to 90": 1, "90 to 100": 1, "over 100": 4}, "percent_of_heat_by_branch": {"1": 30, "2": 29, "3": 31, "4": 2, "5": 1, "6": 1, "7 to 18": 6}, "modes_that_carry_the_most_heat": [{"branch": 3, "at": "q = (1/15, 0, 0)", "equivalent_wavevectors": 4, "frequency_cm-1": 13, "speed_km_per_s": 2.8, "lifetime_ps": 62, "percent_of_heat": 4.9}, {"branch": 3, "at": "q = (1/15, 0, 1/9)", "equivalent_wavevectors": 8, "frequency_cm-1": 16, "speed_km_per_s": 2.5, "lifetime_ps": 36, "percent_of_heat": 3.7}, {"branch": 1, "at": "q = (1/15, 0, 1/9)", "equivalent_wavevectors": 8, "frequency_cm-1": 9, "speed_km_per_s": 1.5, "lifetime_ps": 71, "percent_of_heat": 2.7}, {"branch": 1, "at": "q = (1/15, 0, 0)", "equivalent_wavevectors": 4, "frequency_cm-1": 6, "speed_km_per_s": 1.3, "lifetime_ps": 130, "percent_of_heat": 2.4}, {"branch": 2, "at": "q = (1/15, 1/15, 1/9)", "equivalent_wavevectors": 8, "frequency_cm-1": 12, "speed_km_per_s": 1.7, "lifetime_ps": 46, "percent_of_heat": 1.9}, {"branch": 3, "at": "q = (1/15, 1/15, 1/9)", "equivalent_wavevectors": 8, "frequency_cm-1": 20, "speed_km_per_s": 2.5, "lifetime_ps": 20, "percent_of_heat": 1.9}, {"branch": 3, "at": "q = (0, 0, 1/9)", "equivalent_wavevectors": 2, "frequency_cm-1": 11, "speed_km_per_s": 2.5, "lifetime_ps": 55, "percent_of_heat": 1.7}, {"branch": 2, "at": "q = (1/15, 1/15, 0)", "equivalent_wavevectors": 4, "frequency_cm-1": 11, "speed_km_per_s": 1.8, "lifetime_ps": 58, "percent_of_heat": 1.5}], "heat_capacity_weighted_anharmonic_linewidth_percent_of_frequency": 4.5, "that_linewidth_without_four_phonon_scattering_percent": 2.5, "cubic_forces_at_classical_thermal_displacements_percent_of_harmonic": 30, "four_phonon_percent_of_heat_carrying_phonons_scattering": 14, "tunnelling_percent_of_conductivity": 8}, "ground_state": {"method": "r²SCAN+rVV10", "program": "dft", "energy_above_hull_meV_per_atom": 0, "magnetic_order": "none"}, "notes_on_the_results": {"notes": ["The conductivity would be 18% higher without four-phonon scattering, and unchanged in the relaxation-time approximation.", "Our own correction for the longest sound waves, which phono3py's mesh samples poorly, gives 10% of the conductivity.", "The grains' walls are taken to scatter every phonon. The conductivity in grains includes 0.06 W/(m K) of tunnelling, which was calculated again with the walls' scattering added to the modes' widths. The values by axis within one grain include tunnelling.", "Tunnelling isn't calculated again for the mean values without four-phonon scattering and with one isotope of each element, but is held at 0.06 W/(m K).", "By the fitted force constants, the lowest optical mode at Γ is 56 cm⁻¹, moving the atoms mostly perpendicular to c, with 83% of its kinetic energy on Bi and 11% on Yb; and the lowest mode of the waves that double the cell, at Z, is 17 cm⁻¹, moving the atoms mostly perpendicular to c, with 64% of its kinetic energy on Bi and 27% on Yb. Under 40 cm⁻¹ the fit can be off by tens of cm⁻¹, and can hide a weak instability. A mode can be low because its atoms are heavy, so these shares needn't show which atom is held most loosely.", "At 600 K its phonons are strongly damped. Heat then also shifts their frequencies, which is left out, and can change the value by a third or more.", "A separate calculation of its harmonic spectrum, by frozen waves, found no imaginary mode at its own wavevectors."]}, "run_times": {"this_property": ["Drawing of randomly displaced supercells: 1 s on 4 vCPUs (AMD EPYC).", "r²SCAN+rVV10 single point, 160 runs: from 8 s (18 atoms, 36 k-points) to 76 s (30 atoms, 3×3×3 k-mesh) on 16 vCPUs, summing to 60 min.", "phono3py and FourPhonon, phonon Boltzmann transport with three-phonon scattering and randomly sampled four-phonon processes, after a fit of force constants to given forces (6 atoms, 2,025 three-phonon q-points): 3.5 min on 16 vCPUs (Intel Xeon).", "Together these used 17 vCPU-hours."]}}